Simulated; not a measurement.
{"formula": "Hf2ON2", "space_group": "P1", "property": "band gap", "method": {"name": "HSE06, without phonons or spin–orbit coupling, but for the values that name the coupling", "program": "dft", "known_error": "In our tests on 150 semiconductors to which it gave 1 to 4 eV, HSE06 missed the measured gap by 0.3 eV on average, and was up to about 1 eV too narrow in ionic ones."}, "notes": ["HSE06's band edges were sought on its k-mesh, at points where the ground state's bands lie at or near their edges, and where its own levels pointed to a narrower gap. So a place that symmetry doesn't fix is usually taken from those bands, and is only rough.", "The change that spin–orbit coupling makes to the gap is from HSE06 made self-consistent with it.", "Coordinates of k are in the reciprocal axes of the conventional cell."], "values": {"band_gap_eV": 3.15, "gap_type": "indirect", "valence_top_at": "near k = (0.26, 0.27, −0.29)", "conduction_bottom_at": "Γ", "least_direct_gap_eV": 3.21, "least_direct_gap_at": "Γ", "band_gap_with_spin_orbit_eV": 3.13, "least_direct_gap_with_spin_orbit_eV": 3.21}, "structure": {"cell": {"a": 8.692, "b": 8.702, "c": 8.705, "alpha": 109.54, "beta": 109.41, "gamma": 109.31}, "sites": [["Hf", "1a", 0, 0, 0], ["Hf", "1a", 0.0002, 0.4879, 0.497], ["Hf", "1a", 0.032, 0.7676, 0.3163], ["Hf", "1a", 0.2169, 0.7326, 0.03], ["Hf", "1a", 0.2413, 0.5242, 0.2772], ["Hf", "1a", 0.2448, 0.0278, 0.7818], ["Hf", "1a", 0.2865, 0.3187, 0.5285], ["Hf", "1a", 0.4685, 0.2746, 0.2464], ["Hf", "1a", 0.5013, 0.0604, 0.5618], ["Hf", "1a", 0.5041, 0.552, 0.059], ["Hf", "1a", 0.5346, 0.7651, 0.8109], ["Hf", "1a", 0.7181, 0.2423, 0.0348], ["Hf", "1a", 0.7454, 0.5043, 0.7716], ["Hf", "1a", 0.7649, 0.0345, 0.2818], ["Hf", "1a", 0.7951, 0.8094, 0.5278], ["Hf", "1a", 0.9764, 0.2831, 0.7531], ["O", "1a", 0.2468, 0.0622, 0.5514], ["O", "1a", 0.2661, 0.9864, 0.016], ["O", "1a", 0.4724, 0.976, 0.7654], ["O", "1a", 0.4737, 0.8029, 0.0368], ["O", "1a", 0.5311, 0.5584, 0.3357], ["O", "1a", 0.702, 0.0085, 0.5033], ["O", "1a", 0.7346, 0.7462, 0.7268], ["O", "1a", 0.9818, 0.7715, 0.0522], ["N", "1a", 0.0165, 0.7563, 0.5538], ["N", "1a", 0.0204, 0.0654, 0.7915], ["N", "1a", 0.0254, 0.2447, 0.5177], ["N", "1a", 0.207, 0.2504, 0.2416], ["N", "1a", 0.226, 0.4827, 0.0092], ["N", "1a", 0.2884, 0.5734, 0.5521], ["N", "1a", 0.2961, 0.8005, 0.3135], ["N", "1a", 0.4857, 0.2937, 0.0072], ["N", "1a", 0.5178, 0.5204, 0.8175], ["N", "1a", 0.5227, 0.2813, 0.5074], ["N", "1a", 0.7169, 0.2603, 0.2937], ["N", "1a", 0.7607, 0.2909, 0.8215], ["N", "1a", 0.7819, 0.7835, 0.2664], ["N", "1a", 0.7899, 0.0287, 0.0453], ["N", "1a", 0.9761, 0.4908, 0.2299], ["N", "1a", 0.9912, 0.5409, 0.7499]], "relaxed_in": "r²SCAN", "starting_structure": "a calculated one from the Materials Project"}, "ground_state": {"method": "r²SCAN", "program": "dft", "energy_above_hull_meV_per_atom": 2, "band_gap_eV": 2.42, "band_gap_with_spin_orbit_eV": 2.4, "magnetic_order": "none"}, "run_times": {"this_property": ["HSE06 single point with band energies (40 atoms, 3×3×3 k-mesh, bands at 9 k-points): 1.8 min on 32 vCPUs (AMD EPYC).", "HSE06 single point with band energies (40 atoms, 8 k-points, bands at 1 k-point): 1.7 min on 16 vCPUs (Intel Xeon).", "HSE06+SOC single point with band energies (40 atoms, 8 k-points, bands at 1 k-point): 8.7 min on 32 vCPUs (Intel Xeon).", "Together these used 6.1 vCPU-hours."]}}